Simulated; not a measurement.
{"material": "Ru(0001) on MoC(10−10) (tungsten carbide structure)", "family": "metal films on conducting carbides and nitrides", "design": {"metal": "Ru(0001)", "substrate": "MoC(10-10)"}, "interface": "Ru(0001) on MoC(10−10) (tungsten carbide structure)", "metal_structure": "hcp", "model": "A clean film on a clean face, at 0 K. It is strained to a common cell with at least six of its atoms to a layer, and never to a smaller one or a multiple of that, even where the two lattices match, so it usually meets the face at many different sites. The work of adhesion is the work to part them, or twice the metal's surface energy if that is less. The contact angle follows from it by the Young–Dupré equation.", "method": "r²SCAN+rVV10 with PAW at 450 eV, in the DFT code. The learned potential PET-MAD searched for the face's reconstruction and the film's placing, and DFT relaxed the lowest that it found, with the ceramic's lower half held and the film's outer layers rigid. There is no dipole correction. Each material's crystal and surface energy, and an insulator's band edges, were calculated once beforehand, and aren't among this design's timed runs.", "check_against_measurements": {"summary": "The work of adhesion was compared with published wetting, mostly read at second hand (Samsonov 1980, Xiao 1996, Nicholas 1998, Frage 2002, and others). Nearly all is of liquid drops, whose works were divided by 0.78, the median ratio of the liquids' measured tensions to the calculated surface energies. Only six pairs on these crystals were scored, too few for a verdict. Changes between Ag, Cu, Co and Ni on TiN were 0.89 J/m² off, against 1.68 for predicting none. The one change of substrate was 2.7 J/m² off, against a single doubtful angle for Co on ZrN, so the least change is supported only for a change of metal. On TiN and TiC, Ag, Cu, Co and Sn came out 0.5 to 1.2 J/m² too high. Pairs that reacted in the laboratory or were disputed were left out, though some are allowed here, such as Co on TiC. The angle was not scored, and the height is unchecked. Those six are all on the rock salt structure. Two that were found later, Cu on Mo₂C and Ag on Ti₂SnC, were missed by 0.1 and 0.2 J/m². The second was calculated to wet fully, so its value is just twice silver's surface energy. The other structures are unchecked, as are films of Sb, Bi and compounds.", "properties": {"work of adhesion": {"bar": "missed, with an error in a change of 1.30 J/m² where at most 0.45 was allowed, on 4 independent changes where 8 were needed", "least_change_taken_as_resolved": "1.5 J/m²"}}}, "work_of_adhesion_J_per_m2": 5.44, "work_to_part_J_per_m2": 5.44, "work_to_part_before_sides_relax_J_per_m2": 6.18, "work_to_part_by_PET_MAD_J_per_m2": 4.43, "given_back_as_sides_relax_J_per_m2": {"film": 0.2, "ceramic": 0.54}, "contact_angle_degrees": 47, "metal_surface_energy_J_per_m2": 3.24, "ceramic_surface_energy_mean_of_both_faces_J_per_m2": 3.73, "first_layer_above_highest_ceramic_atom_angstrom": 1.58, "first_layer_to_nearest_ceramic_atom": {"Ru–Mo": {"least_angstrom": 2.68, "mean_angstrom": 2.85, "film_atoms": 14, "film_atoms_near_the_least": 13, "near_means_within_angstrom": 0.35}, "Ru–C": {"least_angstrom": 1.98, "mean_angstrom": 2.09, "film_atoms": 14, "film_atoms_near_the_least": 14, "near_means_within_angstrom": 0.35}}, "in_the_top_angstrom_of_a_cell_of_the_bare_face": "1 C and 1 Mo", "area_angstrom2": 90.0, "film_principal_strains": [0.0571, -0.0339], "angle_as_laid_between_film_shortest_in_plane_bond_and_face_shortest_repeat_degrees": 21.7, "k_mesh": [3, 3, 1], "crystals": ["MoC is indexed in P-6m2, with a = 2.906 Å, c = 2.815 Å, as DFT relaxed it. It started from the Materials Project's entry mp-2305, which PET-MAD relaxed first."], "structure_relaxed_by_PET_MAD": {"cell_angstrom": [[-8.718, 2.815, 0.0], [-5.812, -8.445, 0.0], [0.0, 0.0, 27.507]], "elements": ["Mo", "Mo", "Mo", "Mo", "Mo", "Mo", "Mo", "Mo", "Mo", "Mo", "Mo", "C", "C", "C", "C", "C", "C", "C", "C", "C", "C", "C", "Mo", "Mo", "Mo", "Mo", "Mo", "Mo", "Mo", "Mo", "Mo", "Mo", "Mo", "C", "C", "C", "C", "C", "C", "C", "C", "C", "C", "C", "Mo", "Mo", "Mo", "Mo", "Mo", "Mo", "Mo", "Mo", "Mo", "Mo", "Mo", "C", "C", "C", "C", "C", "C", "C", "C", "C", "C", "C", "Mo", "Mo", "Mo", "Mo", "Mo", "Mo", "Mo", "Mo", "Mo", "Mo", "Mo", "C", "C", "C", "C", "C", "C", "C", "C", "C", "C", "C", "Ru", "Ru", "Ru", "Ru", "Ru", "Ru", "Ru", "Ru", "Ru", "Ru", "Ru", "Ru", "Ru", "Ru", "Ru", "Ru", "Ru", "Ru", "Ru", "Ru", "Ru", "Ru", "Ru", "Ru", "Ru", "Ru", "Ru", "Ru", "Ru", "Ru", "Ru", "Ru", "Ru", "Ru", "Ru", "Ru", "Ru", "Ru", "Ru", "Ru", "Ru", "Ru", "Ru", "Ru", "Ru", "Ru", "Ru", "Ru", "Ru", "Ru", "Ru", "Ru", "Ru", "Ru", "Ru", "Ru"], "positions_angstrom": [[-7.26, -4.221, 5.885], [-10.166, -4.221, 5.885], [-13.072, -4.221, 5.885], [-4.354, -1.406, 5.885], [-7.26, -1.406, 5.885], [-10.166, -1.406, 5.885], [-4.354, -4.221, 5.885], [-7.26, -7.036, 5.885], [-10.166, -7.036, 5.885], [-7.26, 1.409, 5.885], [-1.448, -1.406, 5.885], [-8.713, -2.814, 5.5], [-11.619, -2.814, 5.5], [-5.808, -5.629, 5.5], [-5.808, 0.001, 5.5], [-8.713, 0.001, 5.5], [-2.902, -2.814, 5.5], [-5.808, -2.814, 5.5], [-8.713, -5.629, 5.5], [-11.619, -5.629, 5.5], [-14.525, -5.629, 5.5], [-2.902, 0.001, 5.5], [-5.812, -5.63, 8.004], [-8.718, -5.63, 8.004], [-11.624, -5.63, 8.004], [-2.906, -2.815, 8.004], [-5.812, -2.815, 8.004], [-8.718, -2.815, 8.004], [-11.624, -2.815, 8.004], [-8.718, 2.814, 8.004], [-2.906, -0.0, 8.004], [-5.812, -0.0, 8.004], [-8.718, -0.0, 8.004], [-7.265, -4.222, 8.832], [-10.171, -4.222, 8.832], [-13.077, -4.222, 8.832], [-4.359, -1.408, 8.832], [-7.265, -1.408, 8.832], [-10.171, -1.408, 8.832], [-4.359, -4.222, 8.832], [-7.265, -7.037, 8.832], [-4.359, 1.407, 8.832], [-7.265, 1.407, 8.832], [-1.453, -1.408, 8.832], [-7.265, -5.632, 10.494], [-10.173, -5.636, 10.5], [-13.076, -5.636, 10.508], [-4.36, -2.809, 10.518], [-7.269, -2.81, 10.505], [-10.18, -2.811, 10.485], [-4.362, -5.627, 10.489], [-1.446, -0.006, 10.517], [-4.355, -0.004, 10.528], [-7.264, 0.0, 10.527], [-10.17, 0.005, 10.521], [-8.722, -4.221, 11.311], [-11.627, -4.225, 11.298], [-5.814, -7.046, 11.305], [-5.81, -1.401, 11.39], [-8.719, -1.407, 11.332], [-2.908, -4.219, 11.317], [-5.817, -4.215, 11.336], [-8.723, -7.07, 11.352], [-5.809, 1.38, 11.389], [-8.712, 1.403, 11.372], [-2.9, -1.401, 11.381], [-5.816, -5.625, 12.996], [-8.729, -5.628, 12.991], [-11.623, -5.624, 13.003], [-2.906, -2.821, 13.035], [-5.83, -2.824, 13.051], [-8.751, -2.824, 12.992], [-11.626, -2.801, 12.992], [-5.811, -8.44, 13.039], [-2.883, -0.003, 13.084], [-5.795, -0.012, 13.102], [-8.697, -0.015, 13.059], [-7.292, -4.268, 13.87], [-10.177, -4.219, 13.722], [-13.076, -4.219, 13.645], [-4.349, -1.422, 13.96], [-7.293, -1.471, 13.877], [-10.167, -1.392, 13.725], [-4.381, -4.223, 13.784], [-7.265, -7.033, 13.701], [-10.158, -6.91, 14.054], [-7.191, 1.407, 14.026], [-1.401, -1.433, 13.898], [-2.456, -1.806, 15.64], [-5.092, -2.378, 15.703], [-6.368, -5.102, 15.711], [-7.293, -7.664, 15.611], [-6.88, -0.445, 15.655], [-7.682, -2.934, 15.491], [-9.026, -5.725, 15.707], [-4.223, 0.105, 15.557], [-9.615, -1.122, 15.659], [-10.644, -3.717, 15.62], [-11.69, -6.316, 15.632], [-12.303, -1.684, 15.618], [-13.313, -4.241, 15.622], [-8.58, 1.541, 15.568], [-2.7, -0.3, 17.747], [-5.395, -0.903, 17.753], [-6.411, -3.508, 17.762], [-7.49, -6.17, 17.724], [-7.065, 1.116, 17.759], [-8.083, -1.524, 17.76], [-9.082, -4.083, 17.708], [-10.19, -6.772, 17.753], [-9.752, 0.488, 17.727], [-10.765, -2.118, 17.781], [-11.825, -4.74, 17.702], [-3.7, -2.926, 17.761], [-4.748, -5.527, 17.729], [-14.522, -5.336, 17.726], [-2.508, -1.861, 19.879], [-5.206, -2.464, 19.879], [-6.244, -5.078, 19.879], [-7.282, -7.692, 19.879], [-6.867, -0.454, 19.879], [-7.904, -3.067, 19.879], [-8.942, -5.681, 19.879], [-4.168, 0.15, 19.879], [-9.565, -1.057, 19.879], [-10.603, -3.671, 19.879], [-11.641, -6.284, 19.879], [-12.263, -1.66, 19.879], [-13.301, -4.274, 19.879], [-8.527, 1.557, 19.879], [-2.715, -0.32, 22.007], [-5.414, -0.923, 22.007], [-6.452, -3.537, 22.007], [-7.489, -6.15, 22.007], [-7.074, 1.088, 22.007], [-8.112, -1.526, 22.007], [-9.15, -4.14, 22.007], [-10.188, -6.754, 22.007], [-9.773, 0.485, 22.007], [-10.81, -2.129, 22.007], [-11.848, -4.743, 22.007], [-3.753, -2.933, 22.007], [-4.791, -5.547, 22.007], [-14.547, -5.346, 22.007]]}, "structure_relaxed_by_DFT": {"cell_angstrom": [[-8.718, 2.815, 0.0], [-5.812, -8.445, 0.0], [0.0, 0.0, 27.507]], "elements": ["Mo", "Mo", "Mo", "Mo", "Mo", "Mo", "Mo", "Mo", "Mo", "Mo", "Mo", "C", "C", "C", "C", "C", "C", "C", "C", "C", "C", "C", "Mo", "Mo", "Mo", "Mo", "Mo", "Mo", "Mo", "Mo", "Mo", "Mo", "Mo", "C", "C", "C", "C", "C", "C", "C", "C", "C", "C", "C", "Mo", "Mo", "Mo", "Mo", "Mo", "Mo", "Mo", "Mo", "Mo", "Mo", "Mo", "C", "C", "C", "C", "C", "C", "C", "C", "C", "C", "C", "Mo", "Mo", "Mo", "Mo", "Mo", "Mo", "Mo", "Mo", "Mo", "Mo", "Mo", "C", "C", "C", "C", "C", "C", "C", "C", "C", "C", "C", "Ru", "Ru", "Ru", "Ru", "Ru", "Ru", "Ru", "Ru", "Ru", "Ru", "Ru", "Ru", "Ru", "Ru", "Ru", "Ru", "Ru", "Ru", "Ru", "Ru", "Ru", "Ru", "Ru", "Ru", "Ru", "Ru", "Ru", "Ru", "Ru", "Ru", "Ru", "Ru", "Ru", "Ru", "Ru", "Ru", "Ru", "Ru", "Ru", "Ru", "Ru", "Ru", "Ru", "Ru", "Ru", "Ru", "Ru", "Ru", "Ru", "Ru", "Ru", "Ru", "Ru", "Ru", "Ru", "Ru"], "positions_angstrom": [[-7.26, -4.221, 5.885], [-10.166, -4.221, 5.885], [-13.072, -4.221, 5.885], [-4.354, -1.406, 5.885], [-7.26, -1.406, 5.885], [-10.166, -1.406, 5.885], [-4.354, -4.221, 5.885], [-7.26, -7.036, 5.885], [-10.166, -7.036, 5.885], [-7.26, 1.409, 5.885], [-1.448, -1.406, 5.885], [-8.713, -2.814, 5.5], [-11.619, -2.814, 5.5], [-5.808, -5.629, 5.5], [-5.808, 0.001, 5.5], [-8.713, 0.001, 5.5], [-2.902, -2.814, 5.5], [-5.808, -2.814, 5.5], [-8.713, -5.629, 5.5], [-11.619, -5.629, 5.5], [-14.525, -5.629, 5.5], [-2.902, 0.001, 5.5], [-5.812, -5.63, 8.004], [-8.718, -5.63, 8.004], [-11.624, -5.63, 8.004], [-2.906, -2.815, 8.004], [-5.812, -2.815, 8.004], [-8.718, -2.815, 8.004], [-11.624, -2.815, 8.004], [-8.718, 2.814, 8.004], [-2.906, -0.0, 8.004], [-5.812, -0.0, 8.004], [-8.718, -0.0, 8.004], [-7.265, -4.222, 8.832], [-10.171, -4.222, 8.832], [-13.077, -4.222, 8.832], [-4.359, -1.408, 8.832], [-7.265, -1.408, 8.832], [-10.171, -1.408, 8.832], [-4.359, -4.222, 8.832], [-7.265, -7.037, 8.832], [-4.359, 1.407, 8.832], [-7.265, 1.407, 8.832], [-1.453, -1.408, 8.832], [-7.262, -5.633, 10.512], [-10.166, -5.638, 10.517], [-13.074, -5.637, 10.521], [-4.359, -2.812, 10.527], [-7.267, -2.816, 10.519], [-10.174, -2.814, 10.501], [-4.36, -5.629, 10.505], [-1.449, -0.006, 10.525], [-4.352, -0.006, 10.54], [-7.261, -0.002, 10.534], [-10.168, 0.002, 10.528], [-8.716, -4.22, 11.34], [-11.622, -4.218, 11.318], [-5.814, -7.041, 11.328], [-5.808, -1.404, 11.393], [-8.714, -1.405, 11.35], [-2.904, -4.218, 11.333], [-5.815, -4.224, 11.358], [-8.717, -7.054, 11.366], [-5.806, 1.397, 11.394], [-8.709, 1.404, 11.381], [-2.9, -1.405, 11.386], [-5.807, -5.638, 13.007], [-8.726, -5.632, 13.006], [-11.633, -5.62, 13.008], [-2.9, -2.828, 13.027], [-5.821, -2.831, 13.039], [-8.745, -2.82, 13.004], [-11.621, -2.811, 12.986], [-5.813, -8.436, 13.029], [-2.892, -0.002, 13.078], [-5.798, -0.022, 13.078], [-8.697, -0.021, 13.047], [-7.276, -4.261, 13.869], [-10.179, -4.213, 13.725], [-13.079, -4.223, 13.652], [-4.368, -1.417, 13.939], [-7.282, -1.468, 13.842], [-10.165, -1.391, 13.7], [-4.354, -4.234, 13.748], [-7.262, -7.05, 13.695], [-10.154, -6.917, 14.02], [-7.215, 1.396, 14.003], [-1.407, -1.432, 13.857], [-2.47, -1.755, 15.6], [-5.113, -2.354, 15.683], [-6.423, -5.076, 15.695], [-7.306, -7.637, 15.599], [-6.928, -0.414, 15.586], [-7.671, -2.888, 15.458], [-9.075, -5.721, 15.686], [-4.264, 0.103, 15.526], [-9.673, -1.134, 15.626], [-10.674, -3.684, 15.594], [-11.727, -6.307, 15.6], [-12.344, -1.672, 15.587], [-13.349, -4.205, 15.61], [-8.616, 1.569, 15.547], [-2.731, -0.28, 17.729], [-5.438, -0.877, 17.726], [-6.448, -3.488, 17.74], [-7.535, -6.147, 17.715], [-7.093, 1.135, 17.73], [-8.119, -1.507, 17.735], [-9.121, -4.075, 17.695], [-10.23, -6.753, 17.738], [-9.791, 0.507, 17.701], [-10.811, -2.107, 17.766], [-11.857, -4.724, 17.682], [-3.73, -2.896, 17.735], [-4.781, -5.502, 17.723], [-14.557, -5.316, 17.709], [-2.547, -1.848, 19.816], [-5.245, -2.452, 19.816], [-6.283, -5.065, 19.816], [-7.321, -7.679, 19.816], [-6.906, -0.441, 19.816], [-7.944, -3.055, 19.816], [-8.981, -5.669, 19.816], [-4.207, 0.162, 19.816], [-9.604, -1.044, 19.816], [-10.642, -3.658, 19.816], [-11.68, -6.272, 19.816], [-12.302, -1.647, 19.816], [-13.34, -4.261, 19.816], [-8.566, 1.57, 19.816], [-2.754, -0.307, 21.944], [-5.453, -0.91, 21.944], [-6.491, -3.524, 21.944], [-7.528, -6.138, 21.944], [-7.113, 1.1, 21.944], [-8.151, -1.513, 21.944], [-9.189, -4.127, 21.944], [-10.227, -6.741, 21.944], [-9.812, 0.497, 21.944], [-10.85, -2.116, 21.944], [-11.887, -4.73, 21.944], [-3.792, -2.921, 21.944], [-4.83, -5.535, 21.944], [-14.586, -5.334, 21.944]]}, "notes_on_the_results": {"warnings": ["The ceramic's top, from which the height is taken, is at its highest C, and 0.36 Å above the bare face's. Of the atoms in its outer 1 Å, 6 of 11 C have risen by 0.19 to 0.36 Å. The rest have kept their heights within 0.1 Å."]}, "run_times": ["search of a film's placings with PET-MAD (144 atoms): 77 s on 16 vCPUs (Intel Xeon).", "r²SCAN+rVV10 relaxation of a slab, 5 runs (56 to 144 atoms): 62 to 1,058 s each on 16 vCPUs (AMD EPYC, Intel Xeon)."]}